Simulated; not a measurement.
{"what": "the O 1s and Si 2p XPS lines at a defect", "defect": "interstitial H", "place": "5.7 Å into the amorphous SiO₂ from interface 1, squeezed Si(001) under SiO₂", "stack": "SiO₂ on squeezed Si(001)", "series": ["XPS lines: interstitial H beside site 153 in a stack of SiO₂ on Si(001) (model 3), and in stacks of the same bonding, by the stack's biaxial strain"], "model": "The clean cell has 208 atoms and is 10.7 × 10.7 Å in the plane. It repeats 18 Å of Si and 12 Å of amorphous SiO₂, with no vacuum. In the plane the Si is squeezed by 1.5% from r²SCAN's lattice constant (a = 5.444 Å), and the oxide with it. The film is one small, fully bonded network of about 2.2 g/cm³, which stands in for the glass. The channel's atoms with one, two and three bonds to O number 2, 5 and 2 at interface 1, and 2, 5 and 0 at interface 2. The cell has the bonds of a model of SiO₂ on Si(001). That is one of 48 networks that were annealed by switching bonds under a model of springs, with six H atoms on chosen sorts of site. The learned potential PET-MAD relaxed the lowest, and r²SCAN chose among eight for a low energy, a clean gap, a small field in the channel and a usual density. The cell was aged until 47 anneals and pushes with PET-MAD proposed nothing that r²SCAN put 0.01 eV lower. r²SCAN then relaxed its atoms and its period. A real interface has many local structures, and this is only one. The disorder of so small a cell leaves a built-in field of about 0.5 V/nm in the film, in HSE06, which shifts its levels with depth.", "method": "XPS binding energies by ΔSCF in VASP 6.6.1, with plane waves to 420 eV and PAW potentials, in the screened hybrid HSE06, the meta-GGA r²SCAN and the GGA PBEsol, each self-consistent. A binding energy is the total energy with one core electron taken from one atom, less the ground state's, with the atoms held. The valence electrons relax about the hole. The hole is spherical and has no spin, and the other core electrons are frozen, so there are no multiplets, spin–orbit splittings, satellites or widths. The structures were relaxed beforehand in our DFT code's HSE06. The runs have the one k-point (¼, ¼, ¼). The electron leaves the cell, and the hole's periodic images are removed by this study's own solution of Komsa and Pasquarello's model, with the layers' calculated optical permittivities. That leaves a lone hole at its nearest interface, with the thick layer on each side going on for ever, and with any layer of under 8.5 Å between them as it is. No layer has free carriers. The defect has the lowest form that a search found near its site, from starts that were built by rule or proposed by learned potentials. It's named as it was built, and its bonds show what it became. Only a few of the added and near atoms have a hole. Most near ones were picked for a bond to an added atom or for the largest change of their potential in our DFT code, so they aren't typical. Each charge has the spin that a search for lower electronic states found in our DFT code, and keeps it with the hole. Of the charges that stayed at the defect, those given are up to three that HSE06 has lowest as the Fermi level crosses the gap of Si, with the one at its top, and the neutral one of a bare O vacancy. None under −4 was tried, and those over +4 only for some impurities and added protons. The defect's own images are removed by that model too, with static permittivities, and its cell is lined up with the clean stack at the far atoms. The PAW files are H, O and Si_GW. VASP's warning from BRMIX comes once, as a charged cell's run starts from neutral atoms' densities, and is harmless there. Where mixing didn't settle, a run went on by direct minimisation, and any error from FEXCP is that first try's.", "known_errors": "Against measurements, this study's HSE06 values (r²SCAN's at metals) were off on average by 0.32 eV (28.4%) in 55 shifts of atoms at interfaces or defects (with the right sign in 50 of the 51 of 0.3 eV or more), 0.33 eV (12.1%) in 16 shifts between layers (with the right sign in 16 of the 16 of 0.3 eV or more) and 0.42 eV (42% of a typical shift of 1 eV) in 38 lines counted from another element's or from a metal's Fermi level. Our marks are 25% with nine right signs in ten for each of the first two groups, and 0.5 eV for the third. By those, the first misses. Without GeO₂'s values, whose miss led us to change Ge's PAW file, the first group was 0.29 eV (26.6%) off, and the first misses. 49 more measured values have no calculated one. A measured peak's assignment to a bonding is itself often inferred, and some were measured on another shell, as Ga's and Ge's 3d. Of the shifts in the first two groups, O's 12 were 0.50 eV (32.1%) off; Si's 36 were 0.20 eV (10.8%) off. As a test of the frozen core, HSE06's shifts between gas molecules were set against all-electron ΔSCF in PySCF: O 1s was, on average over 15 shifts, 0.02 eV (1%) off; Si 2p was, on average over 5 shifts, 0.26 eV (12%) too large. In r²SCAN, a cell of twice the area moved six shifts in three clean stacks by up to 0.04 eV (4% of a shift of 1 eV), and a 4 × 4 mesh of k-points by up to 0.01. A shift between two layers includes this model's interface dipole. Its error can only be judged from the band offsets, which have the functional's own error too. Over this study's defects the size checks average 0.02, 0.03 and 0.07 eV at charges 0, ±1 and ±2 (about 9, 3 and 6% of the initial-state changes), though far-reaching forms have none. At ±3 and ±4, where few have one, the correction for the defect's images averages 0.4 eV (25%). No higher charge has one, so those are the least sure. ", "conventions": "A shift is positive where the binding energy is higher, and counts from a layer's mean line in the clean stack: O 1s from that of the amorphous SiO₂ and Si 2p from that of the Si. A mean line is that of the layer's regular inner atoms, with their mean initial state and the mean screening of up to three of them. A shift's initial-state part is that of the core's Kohn–Sham level in the ground state, and its final-state part is the rest, which comes from how the hole is screened. Each binding energy is calculated as a difference from the same line in a gas, and put on an absolute scale by the measured O 1s at 539.9 eV in H₂O (as given in Huang, J. Chem. Theory Comput., 20, 7990, 2024) and Si 2p at 107.3 eV in SiH₄ (as given in Ozaki, arXiv:1607.05544, 2016). A shift uses no measured value. The valence edge of Si is its bulk's, at the layer's middle in the clean stack, in each functional's own bands, and a crystal's includes spin–orbit coupling. Its distance from this cell's last filled level is our DFT code's, with r²SCAN's for PBEsol. A measurement from the Fermi level is higher by that level's height over the edge. An IAO charge is an atom's charge in our DFT code's intrinsic atomic orbitals, in HSE06, without the hole. Atoms keep their numbers in the clean stack. A depth counts from the plane that divides two layers, which an interface's own atoms can lie on either side of. Both interfaces are squeezed Si(001) under SiO₂. Added atoms follow the last. A change is an atom's binding energy with the defect, less its own in the clean stack. Places in Å count from the defect's centre, with z across the layers. A size check is what a cell of twice the area, relaxed again, would add to a line's initial-state part, going by the potential at that atom in our DFT code's HSE06. The values don't include it.", "mean_lines_of_the_clean_stack": [{"line": "Si 2p", "layer": "Si", "inner_atoms": 72, "of_which_a_hole_counts_in_the_mean": 1, "shift_eV": "the zero", "Si 2p binding energy from the valence edge of Si, eV": {"HSE06": 99.18, "r²SCAN": 99.31, "PBEsol": 99.63}, "standard_deviation_of_their_initial_state_shifts_in_PBEsol_eV": 0.08, "slope_of_the_layer's_initial_state_shifts_along_z_in_PBEsol_eV_per_nm": -0.03, "part of the line that is screening by the other layers, in the continuum model, eV": 0.02}, {"line": "Si 2p", "layer": "amorphous SiO₂", "inner_atoms": 17, "of_which_a_hole_counts_in_the_mean": 3, "shift_eV": {"HSE06": 4.2, "r²SCAN": 4.31, "PBEsol": 3.92}, "Si 2p binding energy from the valence edge of Si, eV": {"HSE06": 103.37, "r²SCAN": 103.62, "PBEsol": 103.55}, "standard_deviation_of_their_initial_state_shifts_in_PBEsol_eV": 0.21, "slope_of_the_layer's_initial_state_shifts_along_z_in_PBEsol_eV_per_nm": 0.63, "part of the line that is screening by the other layers, in the continuum model, eV": -0.21}, {"line": "O 1s", "layer": "amorphous SiO₂", "inner_atoms": 28, "of_which_a_hole_counts_in_the_mean": 3, "shift_eV": "the zero", "O 1s binding energy from the valence edge of Si, eV": {"HSE06": 532.43, "r²SCAN": 532.74, "PBEsol": 532.91}, "standard_deviation_of_their_initial_state_shifts_in_PBEsol_eV": 0.15, "slope_of_the_layer's_initial_state_shifts_along_z_in_PBEsol_eV_per_nm": 0.63, "part of the line that is screening by the other layers, in the continuum model, eV": -0.21}], "the_same_atoms_in_the_clean_stack": [{"atom": "O198", "place": "4.3 Å into the amorphous SiO₂ from interface 1", "bonds_angstrom": {"Si117": 1.608, "Si137": 1.609}, "bond_angles_degrees": [146], "iao_charge": -0.93, "O 1s shift, eV": {"HSE06": -0.28, "r²SCAN": -0.28, "PBEsol": -0.29}, "parts_of_PBEsol's_shift_eV": {"initial_state": -0.12, "final_state": -0.17}}, {"atom": "Si118", "place": "5.4 Å into the amorphous SiO₂ from interface 2", "bonds_angstrom": {"O176": 1.592, "O153": 1.617, "O159": 1.618, "O194": 1.626}, "iao_charge": 1.86, "Si 2p shift, eV": {"HSE06": 4.33, "r²SCAN": 4.44, "PBEsol": 4.04}, "parts_of_PBEsol's_shift_eV": {"initial_state": 1.68, "final_state": 2.36}}, {"atom": "O176", "place": "5.8 Å into the amorphous SiO₂ from interface 2", "bonds_angstrom": {"Si118": 1.592, "Si121": 1.593}, "bond_angles_degrees": [167], "iao_charge": -0.94, "O 1s shift, eV": {"HSE06": -0.1, "r²SCAN": -0.08, "PBEsol": -0.08}, "parts_of_PBEsol's_shift_eV": {"initial_state": -0.17, "final_state": 0.09}}], "with_the_defect": [{"charge": "+1", "net_spin_moment_mu_B": 0, "Fermi levels at which our DFT code's HSE06 has it lowest of the charges that stayed at the defect, in eV over the valence edge of Si where that layer comes nearest, in a gap of 0.95 eV": [0.0, 0.91], "place": "4.8 Å into the amorphous SiO₂ from interface 1", "new_bonds_angstrom": {"O198–H209": 1.05}, "atoms_with_a_hole": [{"atom": "O198", "which": "bonded to the added H", "place": "4.2 Å into the amorphous SiO₂ from interface 1", "bonds_angstrom": {"H209": 1.052, "Si137": 1.718, "Si117": 1.719}, "bond_angles_degrees": [107, 115, 138], "iao_charge": -0.79, "O 1s shift, eV": {"HSE06": 2.84, "r²SCAN": 2.8, "PBEsol": 2.62}, "parts_of_PBEsol's_shift_eV": {"initial_state": 2.8, "final_state": -0.18}, "change_eV": {"HSE06": 3.12, "r²SCAN": 3.08, "PBEsol": 2.91}, "parts_of_PBEsol's_change_eV": {"initial_state": 2.92, "final_state": -0.01}, "size_check_eV": 0.02}, {"atom": "Si118", "which": "4.6 Å from the defect's centre", "place": "5.4 Å into the amorphous SiO₂ from interface 2", "bonds_angstrom": {"O176": 1.593, "O159": 1.61, "O194": 1.618, "O153": 1.641}, "iao_charge": 1.86, "Si 2p shift, eV": {"HSE06": 5.04, "r²SCAN": 5.14, "PBEsol": 4.68}, "parts_of_PBEsol's_shift_eV": {"initial_state": 2.35, "final_state": 2.33}, "change_eV": {"HSE06": 0.71, "r²SCAN": 0.7, "PBEsol": 0.64}, "parts_of_PBEsol's_change_eV": {"initial_state": 0.67, "final_state": -0.03}, "size_check_eV": -0.01}, {"atom": "O176", "which": "5.7 Å from the defect's centre", "place": "5.9 Å into the amorphous SiO₂ from interface 2", "bonds_angstrom": {"Si118": 1.593, "Si121": 1.594}, "bond_angles_degrees": [164], "iao_charge": -0.93, "O 1s shift, eV": {"HSE06": 0.49, "r²SCAN": 0.49, "PBEsol": 0.45}, "parts_of_PBEsol's_shift_eV": {"initial_state": 0.37, "final_state": 0.08}, "change_eV": {"HSE06": 0.59, "r²SCAN": 0.57, "PBEsol": 0.52}, "parts_of_PBEsol's_change_eV": {"initial_state": 0.54, "final_state": -0.02}, "size_check_eV": -0.05}], "near_atoms_angstrom": {"H209": [0.0, 0.0, 0.0], "O198": [0.68, 0.55, -0.58], "O168": [-1.09, -0.55, 0.67], "Si117": [-0.24, 1.68, -1.49], "O183": [-1.71, 1.24, -1.04], "Si137": [2.33, 0.12, -0.37], "Si126": [-2.4, 0.14, -0.07], "Si119": [-0.73, -0.83, 2.26], "O193": [2.27, -1.42, 0.08], "O180": [0.68, -1.58, 2.15], "O164": [-0.6, 0.6, 2.94], "Si132": [1.53, -2.47, 1.09], "O153": [2.87, 1.01, 0.85], "O206": [0.23, 3.12, -0.97], "O200": [0.0, 1.51, -3.06], "O166": [-3.17, -1.02, -0.85], "O201": [2.88, 0.47, -1.83], "Si118": [3.79, 1.26, 2.19], "O176": [5.18, 1.83, 1.66]}, "PBEsol's initial-state changes of the near atoms' lines, with no hole, eV": {"O198 1s": 2.92, "O168 1s": 1.86, "Si117 2p": 1.45, "O183 1s": 1.29, "Si137 2p": 1.36, "Si126 2p": 1.24, "Si119 2p": 1.11, "O193 1s": 1.08, "O180 1s": 0.96, "O164 1s": 0.79, "Si132 2p": 0.83, "O153 1s": 1.01, "O206 1s": 1.06, "O200 1s": 0.93, "O166 1s": 0.93, "O201 1s": 0.93}}, {"charge": "−1", "net_spin_moment_mu_B": 0, "Fermi levels at which our DFT code's HSE06 has it lowest of the charges that stayed at the defect, in eV over the valence edge of Si where that layer comes nearest, in a gap of 0.95 eV": [0.91, 0.95], "place": "5.1 Å into the amorphous SiO₂ from interface 2", "new_bonds_angstrom": {"Si118–H209": 1.52}, "atoms_with_a_hole": [{"atom": "O198", "which": "3.3 Å from the defect's centre", "place": "4.3 Å into the amorphous SiO₂ from interface 1", "bonds_angstrom": {"Si117": 1.598, "Si137": 1.622}, "bond_angles_degrees": [146], "iao_charge": -0.93, "O 1s shift, eV": {"HSE06": -1.14, "r²SCAN": -1.12, "PBEsol": -1.09}, "parts_of_PBEsol's_shift_eV": {"initial_state": -0.89, "final_state": -0.2}, "change_eV": {"HSE06": -0.85, "r²SCAN": -0.84, "PBEsol": -0.8}, "parts_of_PBEsol's_change_eV": {"initial_state": -0.77, "final_state": -0.03}, "size_check_eV": 0.03}, {"atom": "Si118", "which": "bonded to the added H", "place": "5.4 Å into the amorphous SiO₂ from interface 2", "bonds_angstrom": {"H209": 1.519, "O176": 1.699, "O194": 1.706, "O153": 1.713, "O159": 1.715}, "iao_charge": 1.57, "Si 2p shift, eV": {"HSE06": 2.1, "r²SCAN": 2.25, "PBEsol": 1.94}, "parts_of_PBEsol's_shift_eV": {"initial_state": -0.12, "final_state": 2.06}, "change_eV": {"HSE06": -2.23, "r²SCAN": -2.19, "PBEsol": -2.1}, "parts_of_PBEsol's_change_eV": {"initial_state": -1.8, "final_state": -0.3}, "size_check_eV": -0.01}, {"atom": "O176", "which": "3.2 Å from the defect's centre", "place": "5.7 Å into the amorphous SiO₂ from interface 2", "bonds_angstrom": {"Si121": 1.552, "Si118": 1.699}, "bond_angles_degrees": [173], "iao_charge": -0.93, "O 1s shift, eV": {"HSE06": -2.47, "r²SCAN": -2.43, "PBEsol": -2.28}, "parts_of_PBEsol's_shift_eV": {"initial_state": -2.21, "final_state": -0.07}, "change_eV": {"HSE06": -2.37, "r²SCAN": -2.35, "PBEsol": -2.2}, "parts_of_PBEsol's_change_eV": {"initial_state": -2.05, "final_state": -0.15}, "size_check_eV": -0.04}], "near_atoms_angstrom": {"H209": [0.0, 0.0, 0.0], "Si118": [1.43, 0.44, -0.29], "O153": [1.13, 0.31, -1.97], "O159": [1.19, 1.82, 0.7], "O194": [2.04, -0.93, 0.51], "O143": [-1.42, 2.19, 0.8], "O164": [-2.77, -0.11, 0.37], "O180": [-1.53, -2.36, -0.37], "Si130": [-2.3, 1.0, 1.45], "Si137": [0.19, -0.51, -2.95], "Si140": [0.05, 2.88, 0.98], "O167": [-1.52, 0.22, 2.64], "O186": [0.72, -1.2, 2.83], "O176": [2.98, 1.03, -0.65], "O193": [0.07, -2.06, -2.47], "Si116": [2.1, -1.45, 2.01], "Si119": [-2.91, -1.54, -0.34], "O198": [-1.32, 0.09, -3.07]}, "PBEsol's initial-state changes of the near atoms' lines, with no hole, eV": {"Si118 2p": -1.8, "O153 1s": -1.86, "O159 1s": -1.75, "O194 1s": -1.67, "O143 1s": -0.82, "O164 1s": -0.67, "O180 1s": -0.69, "Si130 2p": -0.69, "Si137 2p": -1.17, "Si140 2p": -1.16, "O167 1s": -0.67, "O186 1s": -0.73, "O176 1s": -2.05, "O193 1s": -0.83, "Si116 2p": -1.06, "Si119 2p": -0.6}}], "agreement_of_the_functionals_on_the_changes": {"margin": 0.1, "all methods": {"on_each_atom's_sign": {"agree": 6, "disagree": 0}, "on_each_pair's_order": {"agree": 14, "disagree": 0, "too_close_to_tell": 1}}, "r²SCAN against HSE06": {"on_each_atom's_sign": {"agree": 6, "disagree": 0}, "on_each_pair's_order": {"agree": 15, "disagree": 0}, "mean_difference": 0.0, "mean_absolute_difference_as_percent_of_the_mean_size": 1.4, "mean_absolute_difference_in_changes_between_atoms_as_percent_of_their_mean_size": 1.4}, "PBEsol against HSE06": {"on_each_atom's_sign": {"agree": 6, "disagree": 0}, "on_each_pair's_order": {"agree": 14, "disagree": 0, "too_close_to_tell": 1}, "mean_difference": 0.0, "mean_absolute_difference_as_percent_of_the_mean_size": 7.1, "mean_absolute_difference_in_changes_between_atoms_as_percent_of_their_mean_size": 6.9}}, "median minutes for one hole on 32 CPUs, with each functional starting from the last one's orbitals": {"PBEsol": 2.1, "r²SCAN": 2.9, "HSE06": 11.2}, "run_times": ["single points of the ground state in VASP, in PBEsol, then r²SCAN, then HSE06, 3 runs (208 to 209 atoms): 1,085 to 1,296 s each on 32 vCPUs (AMD EPYC, Intel Xeon).", "single points with a core hole in VASP, in PBEsol, then r²SCAN, then HSE06, 14 runs (208 to 209 atoms): 728 to 1,155 s each on 32 vCPUs (AMD EPYC, Intel Xeon)."]}